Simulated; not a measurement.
{"formula": "SrPd3Tl2", "space_group": "P6/mmm", "property": "optical response and colour of a metal", "method": {"name": "r²SCAN", "program": "dft", "known_error": "In our tests on 21 metals, its reflectance near 633 nm missed the measured one by 4 percentage points in the median, but by 19 to 28 in copper, TiN and AuAl₂, and in an earlier test by 38 in VN."}, "notes": ["The spectrum is that of independent particles, without local fields or spin–orbit coupling. The free electrons' damping isn't calculated, but taken as 0.1 eV. The transitions between bands are smeared by 0.1 eV, and their lifetimes, which would smooth peaks and dips, are left out.", "A reflectance is a flat surface's at normal incidence, and the colour is that of its mirror reflection in daylight. They and ε are means over polarisations. The film is free-standing and has that mean ε, and the sunlight is AM1.5G. The sphere is far smaller than the wavelength, and a value for a range is a mean over photon energy.", "The lowest plasmon is taken as the first energy at which ε₁ rises through zero with an ε₂ under 2, or under 5 if that zero is sharp. The strongest peak of energy loss can lie far higher. Over 8 eV ε₁ often grazes zero, so the plasmon can be many eV wide, and another zero could have counted. Its energy hasn't been tested against measurement."], "caution": "The crystal's structure or ground state is in some doubt; see the notes after the results.", "values": {"unscreened_plasma_energy_of_free_electrons_eV": 5.01, "least_unscreened_plasma_energy_over_polarisations_eV": 2.83, "polarisation_of_plasmon_and_onset": "along c", "lowest_plasmon_eV": 10.86, "interband_onset_eV": null, "reflectance_percent": {"450 nm": 53, "550 nm": 63, "633 nm": 59, "650 nm": 60}, "permittivity_at_633_nm": {"ε1": -6.2, "ε2": 15}, "interband_ε2": {"0.5 eV": 34, "0.75 eV": 24, "1 eV": 23, "1.25 eV": 28, "1.5 eV": 27, "2 eV": 15, "3 eV": 7.2, "5 eV": 4.9}, "plasmonic_quality_−ε1/ε2_at_633_nm": 0.42, "colour_CIELAB": {"L*": 82, "a*": -4, "b*": 7, "C*": 8}, "sunlight_absorbed_by_an_opaque_piece_percent": 38, "daylight_through_a_10_nm_film_percent": 33, "width_of_hyperbolic_range_eV": 0.0, "absorption_of_a_small_sphere_in_water_um2_per_um3": {"400 to 700 nm": 23, "700 to 1350 nm": 5.1}, "mean_interband_ε2_from_800_to_2500_nm": 26}, "structure": {"cell": {"a": 5.895, "c": 4.367}, "sites": [["Sr", "1a", 0, 0, 0], ["Pd", "3g", 0.5, 0, 0.5], ["Tl", "2c", "1/3", "2/3", 0]], "relaxed_in": "r²SCAN", "starting_structure": "a calculated one from the Alexandria database"}, "ground_state": {"method": "r²SCAN", "program": "dft", "energy_above_hull_meV_per_atom": 23, "magnetic_order": "none"}, "notes_on_the_results": {"notes": ["The free electrons' plasma energy is 5.01 eV (2.8 across c and 7.7 along c). The plasmon is given for light polarised along c, where the crystal conducts best. That polarisation's ε₁ first rises through zero at 7.37 eV, but with an ε₂ of 2.4 that is too damped to count as a plasmon. With such a loss a zero counts only if its width is under a fifth of its energy, and this one's width is 2.81 eV. The lowest zero that is sharp, or has little loss, is the plasmon at 10.86 eV.", "Up to 8 eV, the mean ε₂ of the transitions between bands has local peaks of 28 at 1.3 eV and 8.6 at 3.5 eV. For light polarised along c, the ε₂ of the transitions between bands is already over 1 at 0.3 eV, the lowest energy that is looked at, so no onset is given. A clear window, in which it stays under 1 just above the plasmon, is looked for only where the plasmon lies under 5 eV.", "At 633 nm, by axis, ε is 0.39 + 16i across c and −19 + 13i along c. Depending on the polarisation, it reflects 49% across c and 79% along c, a contrast of 30 points.", "The absorption of a small sphere of it in water has no strong, clear peak between 0.5 and 5 eV, but rises to 92 μm² per μm³ by 5 eV. The sphere's plasmon needs ε₁ near −3.5 and a small ε₂.", "From 0.74 eV to 1.34 eV, ε₁ is negative for one polarisation and positive for another, and that is the widest of several such stretches. But to count as hyperbolic it has to be larger in size than ε₂ in both, and no such range is 0.05 eV wide. Within that stretch it comes nearest at 1.08 eV, where ε is 5.5 + 28i across c and −26 + 24i along c.", "The remaining notes are on the crystal's structure and ground state.", "The crystal lies 23 meV per atom above another structure of this formula, one from our own calculations in space group P6mm."]}, "run_times": {"this_property": ["r²SCAN single point with independent-particle optics (6 atoms, 640 k-points, 104 bands, k·p interpolation between the k-points): 61 s on 4 vCPUs (Intel Xeon)."]}}